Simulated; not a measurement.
{"formula": "Au2(SeO3)2(SeO4)", "space_group": "Cmc2_1", "property": "band gap under pressure", "method": {"name": "r²SCAN+rVV10, from cells of slightly less and more volume with the shape and atoms relaxed, at 0 K", "program": "dft", "known_error": "In our tests of r²SCAN on nine mostly stiff crystals without moments, the gap's dE/d ln V was on average 1.0 eV from the measured one and its dE/dP 7 meV per GPa, though a soft crystal's error per GPa can be many times that."}, "notes": ["Its molecules, chains or layers are only weakly bound to one another, so the modulus, and any slope per GPa, is rough.", "The slopes leave out spin–orbit coupling, which can change them.", "The remaining notes are on the crystal's structure and ground state.", "In our tests on compounds of Rh, Ir, Pd, Pt or Au with oxygen or a halogen, the gap in r²SCAN+rVV10 was typically 30 to 50% narrower than HSE06's, which may itself be too wide."], "caution": "Some of these results are doubtful; see the notes after them.", "values": {"gap_slope_with_pressure_meV_per_GPa": 15.4, "gap_slope_with_log_volume_eV": -0.55, "least_direct_gap_slope_with_log_volume_eV": -0.5, "hydrostatic_bulk_modulus_GPa": 35.8}, "structure": {"cell": {"a": 16.738, "b": 6.293, "c": 8.269}, "sites": [["Au", "8b", 0.1597, 0.0324, 0], ["Se", "4a", 0, 0.1351, 0.6558], ["Se", "8b", 0.1605, 0.4587, 0.3785], ["O", "4a", 0, 0.2349, 0.476], ["O", "4a", 0, 0.2897, 0.8111], ["O", "8b", 0.0793, 0.0362, 0.1783], ["O", "8b", 0.1533, 0.3461, 0.0219], ["O", "8b", 0.1698, 0.2776, 0.535], ["O", "8b", 0.2402, 0.0287, 0.8212]], "relaxed_in": "r²SCAN+rVV10", "starting_structure": "a measured one from the Crystallography Open Database"}, "ground_state": {"method": "r²SCAN+rVV10", "program": "dft", "energy_above_hull_meV_per_atom": 8, "band_gap_eV": 1.4, "band_gap_with_spin_orbit_eV": 1.48, "magnetic_order": "none"}, "notes_on_the_results": {"notes": ["With 2% less and more volume (steps of 0.02 in ln V), and the shape and atoms relaxed, the pressure changes by +0.78 and −0.66 GPa, which is a bulk modulus of 35.8 GPa. Each 1% of volume changes a by 0.31%, b by 0.09% and c by 0.60%.", "The r²SCAN+rVV10 gap changes by +11 meV when squeezed and by −11 meV when stretched, so dE/d ln V is −0.55 eV and dE/dP is 15.4 meV per GPa.", "The least direct gap changes by +9 meV when squeezed and by −11 meV when stretched, so its dE/d ln V is −0.50 eV and its dE/dP is 13.9 meV per GPa.", "A slope of under 1 eV in the volume is within the method's error, so even its sign is unsure."]}, "run_times": {"this_property": ["r²SCAN+rVV10 relaxation in a fixed cell, 8 runs (30 atoms, 96 k-points): from 39 s (2 steps) to 1.8 min (8 steps) on 16 vCPUs (AMD EPYC), summing to 9.4 min.", "r²SCAN+rVV10 single point with band energies, 3 runs (30 atoms, 24 k-points, bands at 17 k-points): 15 to 18 s each on 16 vCPUs (AMD EPYC), summing to 50 s.", "Together these used 2.7 vCPU-hours."]}}